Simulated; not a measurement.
{"formula": "Ba4FeOs2O12", "space_group": "R-3m", "property": "magnetic moments under pressure", "method": {"name": "r²SCAN, from cells of slightly less and more volume with the shape and atoms relaxed, at 0 K", "program": "dft", "known_error": "In our tests of r²SCAN on three strongly magnetic metals, the net moment's fall with pressure was within 12% of the measured one in two of them, but three times too small in YFe₂, and in 29 crystals whose d ln m/d ln V was 1 or more, another meta-GGA found no magnetic order in half, and typically differed by a factor of two in the rest."}, "notes": ["The values leave out spin–orbit coupling.", "The remaining notes are on the crystal's structure and ground state.", "Without a U, r²SCAN can turn an insulating oxide or halide with moments into a metal.", "The magnetic orders were compared without spin–orbit coupling, which is strong on Os, and can change which is lowest.", "r²SCAN can give a metal moments that are too large, or that the real one lacks, and can choose the wrong order."], "values": {"log_moment_slope_with_log_volume": 0.19, "hydrostatic_bulk_modulus_GPa": 115}, "structure": {"cell": {"a": 5.687, "c": 27.672}, "sites": [["Ba", "6c", 0, 0, 0.1315], ["Ba", "6c", 0, 0, 0.2908], ["Fe", "3a", 0, 0, 0], ["Os", "6c", 0, 0, 0.4181], ["O", "18h", 0.1574, 0.8426, 0.4539], ["O", "18h", 0.1619, 0.8381, 0.6244]], "relaxed_in": "r²SCAN", "starting_structure": "a guess, made by putting other elements into another crystal's structure, and relaxing or resizing it with learned potentials"}, "ground_state": {"method": "r²SCAN", "program": "dft", "energy_above_hull_meV_per_atom": 0, "magnetic_order": "ferrimagnetic"}, "notes_on_the_results": {"notes": ["With 2% less and more volume (steps of 0.02 in ln V), and the shape and atoms relaxed, in the same magnetic order, the pressure changes by +2.44 and −2.16 GPa, which is a bulk modulus of 115 GPa. Each 1% of volume changes a by 0.27% and c by 0.47%.", "The integral of the spin density's size, which is 0.38 μB per atom, changes by −0.38% when squeezed and by +0.37% when stretched, so d ln m/d ln V is 0.19. The net moment doesn't change."]}, "run_times": {"this_property": ["r²SCAN relaxation in a fixed cell, 5 runs (19 atoms, 392 k-points, spin-polarised): from 28 s (3 steps) to 63 s (2 steps) on 16 vCPUs (Intel Xeon), summing to 4.4 min."]}}